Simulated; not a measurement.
{"formula": "Ag3IrF8", "space_group": "C2", "property": "phonon spectrum", "method": {"name": "harmonic phonons by finite displacements in r²SCAN", "program": "Our DFT code for the forces and phonopy 4.13 for the interpolation, with our own scripts for the force constants and sums", "known_error": "In our tests of r²SCAN, 11 of 136 crystals with a measured structure had an imaginary mode, and in 7 crystals whose lowest mode was at 20i to 73i cm⁻¹, VASP's lay within 9 cm⁻¹ of it."}, "notes": ["The force constants are from frozen waves at 6 distinct wavevectors, on a superlattice that is at least 13 Å across.", "The electrons are smeared by 0.15 eV, which weakens any anomaly that comes from the Fermi surface.", "The zone's boundary is listed only where a wave doubles the cell.", "The forces are those of its calculated ferrimagnetic order at 0 K.", "The k-points can move a metal's low modes far: in our tests a denser mesh raised one by half in one metal, and made a large imaginary one real in another.", "The spectrum is that of this magnetic state, and weak moments that the real metal lacks could hide an instability.", "The dispersion's lines are in the reciprocal axes of the conventional cell, and run from Γ up to the wave that doubles the primitive cell. A point with * is interpolated, which is least sure for the lowest branches, and can make a real mode imaginary.", "A negative frequency is an imaginary one.", "Wavevectors q are in the reciprocal axes of the conventional cell. After ≡ comes the shortest equivalent one.", "The values leave out spin–orbit coupling.", "The remaining notes are on the crystal's structure and ground state.", "Without a U, r²SCAN can turn an insulating oxide or halide with moments into a metal.", "The magnetic orders were compared without spin–orbit coupling, which is strong on Ir, and can change which is lowest.", "r²SCAN can give a metal moments that are too large, or that the real one lacks, and can choose the wrong order."], "caution": "Some of these results are doubtful; see the notes after them.", "structure": {"cell": {"a": 8.714, "b": 14.395, "c": 6.881, "beta": 124.66}, "sites": [["Ag", "2a", 0, 0, 0], ["Ag", "2a", 0, 0.4959, 0], ["Ag", "2b", 0, 0.3753, 0.5], ["Ag", "2b", 0, 0.8731, 0.5], ["Ag", "4c", 0.1772, 0.1014, 0.5059], ["Ir", "2a", 0, 0.247, 0], ["Ir", "2a", 0, 0.7545, 0], ["F", "4c", 0.0138, 0.2466, 0.2963], ["F", "4c", 0.0431, 0.7503, 0.3075], ["F", "4c", 0.0646, 0.9988, 0.7464], ["F", "4c", 0.0948, 0.4849, 0.366], ["F", "4c", 0.1755, 0.6539, 0.1105], ["F", "4c", 0.1772, 0.855, 0.123], ["F", "4c", 0.1794, 0.1482, 0.151], ["F", "4c", 0.1808, 0.3445, 0.1447]], "relaxed_in": "r²SCAN", "starting_structure": "a calculated one from the Alexandria database"}, "values": {"has_imaginary_modes": true, "most_imaginary_frequency_cm-1": -137, "most_imaginary_at": "q = (1, 0, 0) ≡ (0, 1, 0)", "highest_frequency_cm-1": 588, "optical_frequencies_at_gamma_cm-1": [-127, 14, 19, 31, 41, 44, 46, 47, 52, 56, 61, 66, 70, 74, 82, 85, 86, 100, 101, 106, 110, 116, 123, 123, 128, 134, 137, 143, 147, 162, 164, 178, 191, 206, 207, 210, 218, 218, 232, 233, 238, 239, 247, 247, 252, 256, 267, 273, 281, 284, 292, 297, 308, 316, 324, 328, 356, 376, 483, 494, 500, 508, 543, 556, 562, 566, 575, 577, 588], "frequencies_at_zone_boundary_cm-1": {"q = (1, 0, 0) ≡ (0, 1, 0)": [-137, 3, 15, 19, 27, 30, 32, 42, 45, 47, 47, 53, 55, 65, 68, 73, 76, 82, 86, 91, 99, 103, 103, 108, 110, 119, 120, 124, 128, 139, 141, 152, 165, 167, 177, 185, 208, 210, 211, 216, 222, 229, 231, 238, 239, 245, 253, 254, 255, 268, 273, 276, 286, 292, 295, 308, 314, 322, 330, 358, 377, 484, 494, 503, 506, 542, 555, 561, 565, 578, 581, 587], "q = (1/2, 1/2, 0)": [-112, -16, 16, 20, 27, 30, 33, 40, 48, 49, 52, 53, 56, 61, 68, 70, 74, 80, 85, 87, 91, 102, 104, 109, 112, 117, 121, 128, 131, 133, 143, 147, 156, 174, 184, 192, 194, 203, 212, 220, 223, 230, 231, 237, 240, 244, 252, 255, 259, 266, 268, 281, 286, 292, 302, 303, 316, 328, 334, 358, 376, 483, 493, 503, 506, 539, 555, 561, 573, 577, 580, 585], "q = (1/2, 1/2, 1/2)": [-107, 13, 17, 22, 27, 34, 38, 41, 45, 50, 52, 56, 60, 61, 67, 68, 71, 76, 82, 88, 99, 103, 106, 111, 115, 120, 122, 127, 131, 137, 143, 152, 162, 175, 186, 191, 197, 208, 211, 213, 223, 227, 231, 233, 238, 243, 248, 253, 259, 264, 268, 276, 285, 289, 303, 304, 313, 327, 329, 359, 398, 467, 493, 503, 512, 542, 555, 569, 572, 576, 580, 587], "q = (0, 0, 1/2)": [-98, -14, 10, 25, 25, 39, 41, 43, 48, 50, 51, 56, 57, 62, 71, 71, 77, 80, 84, 87, 89, 94, 104, 112, 112, 115, 120, 121, 131, 139, 142, 160, 164, 164, 187, 189, 197, 202, 213, 217, 218, 226, 233, 234, 242, 243, 246, 255, 262, 265, 270, 272, 288, 289, 297, 308, 316, 328, 335, 359, 399, 467, 493, 505, 514, 538, 557, 560, 573, 576, 587, 588], "q = (1, 0, 1/2) ≡ (0, 1, 1/2)": [-76, 12, 16, 26, 32, 36, 40, 44, 44, 47, 48, 54, 55, 58, 72, 73, 79, 81, 84, 92, 96, 100, 100, 108, 117, 120, 121, 123, 127, 139, 149, 157, 163, 171, 184, 194, 198, 208, 210, 215, 224, 226, 226, 234, 236, 244, 247, 251, 261, 266, 272, 273, 282, 295, 297, 307, 309, 330, 333, 359, 400, 467, 494, 503, 514, 537, 555, 559, 576, 580, 586, 587]}, "dispersion_cm-1": {"(ζ, 0, 0)": {"ζ = 0": [-127, 0, 0, 0, 14, 19, 31, 41, 44, 46, 47, 52, 56, 61, 66, 70, 74, 82, 85, 86, 100, 101, 106, 110, 116, 123, 123, 128, 134, 137, 143, 147, 162, 164, 178, 191, 206, 207, 210, 218, 218, 232, 233, 238, 239, 247, 247, 252, 256, 267, 273, 281, 284, 292, 297, 308, 316, 324, 328, 356, 376, 483, 494, 500, 508, 543, 556, 562, 566, 575, 577, 588], "ζ = 1/2*": [-113, -18, 11, 16, 25, 30, 39, 40, 44, 49, 54, 54, 58, 61, 68, 72, 74, 80, 83, 87, 93, 103, 103, 107, 114, 117, 121, 126, 129, 136, 142, 148, 158, 174, 184, 192, 195, 202, 210, 220, 223, 229, 229, 236, 242, 245, 252, 255, 259, 267, 272, 279, 284, 291, 301, 304, 316, 328, 334, 357, 376, 484, 492, 503, 505, 539, 555, 561, 573, 577, 580, 585], "ζ = 1": [-137, 3, 15, 19, 27, 30, 32, 42, 45, 47, 47, 53, 55, 65, 68, 73, 76, 82, 86, 91, 99, 103, 103, 108, 110, 119, 120, 124, 128, 139, 141, 152, 165, 167, 177, 185, 208, 210, 211, 216, 222, 229, 231, 238, 239, 245, 253, 254, 255, 268, 273, 276, 286, 292, 295, 308, 314, 322, 330, 358, 377, 484, 494, 503, 506, 542, 555, 561, 565, 578, 581, 587]}, "(0, ζ, 0)": {"ζ = 0": [-127, 0, 0, 0, 14, 19, 31, 41, 44, 46, 47, 52, 56, 61, 66, 70, 74, 82, 85, 86, 100, 101, 106, 110, 116, 123, 123, 128, 134, 137, 143, 147, 162, 164, 178, 191, 206, 207, 210, 218, 218, 232, 233, 238, 239, 247, 247, 252, 256, 267, 273, 281, 284, 292, 297, 308, 316, 324, 328, 356, 376, 483, 494, 500, 508, 543, 556, 562, 566, 575, 577, 588], "ζ = 1/2*": [-131, -2, 7, 17, 23, 30, 37, 40, 43, 45, 49, 52, 55, 57, 67, 70, 73, 84, 85, 87, 99, 102, 104, 109, 117, 122, 123, 129, 129, 136, 142, 149, 163, 164, 177, 189, 208, 208, 210, 219, 219, 231, 234, 240, 240, 246, 248, 252, 257, 262, 273, 280, 287, 292, 296, 308, 314, 323, 329, 357, 377, 483, 494, 502, 507, 542, 556, 561, 566, 576, 579, 588], "ζ = 1": [-137, 3, 15, 19, 27, 30, 32, 42, 45, 47, 47, 53, 55, 65, 68, 73, 76, 82, 86, 91, 99, 103, 103, 108, 110, 119, 120, 124, 128, 139, 141, 152, 165, 167, 177, 185, 208, 210, 211, 216, 222, 229, 231, 238, 239, 245, 253, 254, 255, 268, 273, 276, 286, 292, 295, 308, 314, 322, 330, 358, 377, 484, 494, 503, 506, 542, 555, 561, 565, 578, 581, 587]}, "(0, 0, ζ)": {"ζ = 0": [-127, 0, 0, 0, 14, 19, 31, 41, 44, 46, 47, 52, 56, 61, 66, 70, 74, 82, 85, 86, 100, 101, 106, 110, 116, 123, 123, 128, 134, 137, 143, 147, 162, 164, 178, 191, 206, 207, 210, 218, 218, 232, 233, 238, 239, 247, 247, 252, 256, 267, 273, 281, 284, 292, 297, 308, 316, 324, 328, 356, 376, 483, 494, 500, 508, 543, 556, 562, 566, 575, 577, 588], "ζ = 1/4*": [-111, -2, 8, 15, 23, 33, 38, 42, 42, 47, 52, 55, 55, 63, 67, 69, 75, 79, 81, 85, 96, 100, 107, 111, 117, 120, 121, 126, 135, 135, 138, 146, 163, 177, 182, 186, 203, 204, 211, 216, 220, 228, 233, 234, 242, 245, 246, 255, 260, 270, 272, 276, 285, 291, 297, 306, 311, 328, 330, 357, 389, 474, 497, 503, 509, 540, 556, 561, 571, 576, 580, 588], "ζ = 1/2": [-98, -14, 10, 25, 25, 39, 41, 43, 48, 50, 51, 56, 57, 62, 71, 71, 77, 80, 84, 87, 89, 94, 104, 112, 112, 115, 120, 121, 131, 139, 142, 160, 164, 164, 187, 189, 197, 202, 213, 217, 218, 226, 233, 234, 242, 243, 246, 255, 262, 265, 270, 272, 288, 289, 297, 308, 316, 328, 335, 359, 399, 467, 493, 505, 514, 538, 557, 560, 573, 576, 587, 588]}}, "density_of_states": {"bin_width_cm-1": 40, "percent_of_modes": [8, 14, 12, 9, 6, 11, 10, 7, 4, 1, 0, 1, 5, 3, 7], "percent_imaginary": 2.0}, "mean_frequency_cm-1": null, "zero_point_energy_meV_per_atom": null, "vibrational_entropy_J_per_K_mol_atoms": null, "isochoric_heat_capacity_J_per_K_mol_atoms": null}, "ground_state": {"method": "r²SCAN", "program": "our DFT code", "energy_above_hull_meV_per_atom": 30, "magnetic_order": "ferrimagnetic", "kind_of_order_is_decided_in_this_method": false}, "notes_on_the_results": {"notes": ["The imaginary modes weren't calculated again with more k-points, although too few can make one where the bands are steep.", "There are imaginary modes at 6 of the 6 wavevectors that were calculated. The lowest calculated mode is 137i cm⁻¹ at the zone-boundary point q = (1, 0, 0) ≡ (0, 1, 0). It has 86% of its kinetic energy on F and 13% on Ag. F moves furthest. So in r²SCAN the crystal would distort at 0 K, but that functional can invent such a mode in a magnetic metal. In our test it gave a stable ferromagnet (hcp Co) a mode of about 250i cm⁻¹ in two codes, where PBEsol has a real one at 266 cm⁻¹.", "The sums over the modes don't count as values, since they need every mode to be real. With every imaginary mode, which is 2.0% of all, taken as a real one of the same size, the sums over the zone give a mean frequency of 221 cm⁻¹, a zero-point energy of 41.0 meV per atom, and at 298 K an entropy of 33.9 and a heat capacity of 22.0 J/(K·mol of atoms). The lowest gap in the spectrum runs from 335 to 356 cm⁻¹.", "It's calculated as a metal, without LO–TO splitting, so if the real crystal has a gap, the top of each band of modes may be too low.", "The remaining notes are on the crystal's structure and ground state.", "The crystal's relaxation began in space group C222 with 12 atoms in the primitive cell, and didn't keep that symmetry.", "The magnetic order is undecided, since the lowest states are too close to rank with confidence.", "Against the structure on which the magnetic orders were first compared, the lowest one's relaxation strains the crystal by up to 17.3% and shifts atoms by up to 1.16 Å.", "Relaxed from the crystal's structure, a start with parallel spins ends as low or lower, so the magnetic order is in doubt."]}, "run_times": {"this_property": ["Our DFT code, r²SCAN single point, 336 runs (spin-polarised): from 59 s (24 atoms, 128 k-points) to 6.5 min (48 atoms, 64 k-points) on 16 vCPUs, summing to 17 h.", "phonopy, phonon spectrum and thermal properties from given force constants (24 atoms): 4 s on 4 vCPUs (AMD EPYC).", "phonopy, phonon density of states from given force constants (24 atoms): 3 s on 4 vCPUs (AMD EPYC).", "phonopy, phonon dispersion from given force constants (24 atoms): 2 s on 4 vCPUs (AMD EPYC).", "Together these used 267 vCPU-hours."]}}